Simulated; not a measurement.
{"formula": "NbRuZn4", "space_group": "F-43m", "property": "electric field gradients and quadrupole couplings", "method": {"name": "r²SCAN", "program": "dft", "known_error": "In our tests on 74 crystals, 83 quadrupole couplings of various elements lay typically 10% from the measured ones, and within 25% four times in five, though small ones can be far off."}, "notes": ["The gradients are for atoms at rest. Vzz is the tensor's principal value of largest size. A coupling is the size of eQVzz/h, for the isotope's tabulated quadrupole moment Q (Stone, IAEA, INDC(NDS)-0833, 2021)."], "structure": {"cell": {"a": 6.916}, "sites": [["Nb", "4a", 0, 0, 0], ["Ru", "4c", 0.25, 0.25, 0.25], ["Zn", "16e", 0.6249, 0.6249, 0.6249]], "relaxed_in": "r²SCAN", "starting_structure": "a calculated one from the Alexandria database"}, "values": {"sites": {"Nb": {"Vzz_1e21_V_per_m2": 0.0}, "Ru": {"Vzz_1e21_V_per_m2": 0.0}, "Zn": {"Vzz_1e21_V_per_m2": -0.47, "asymmetry": 0.0, "Vzz_axis": "along ⟨111⟩", "isotope": "67Zn", "quadrupole_coupling_size_MHz": 1.39, "highest_NQR_line_MHz": 0.418}}}, "ground_state": {"method": "r²SCAN", "program": "dft", "energy_above_hull_meV_per_atom": 72, "magnetic_order": "none"}, "notes_on_the_results": {"notes": ["Among the atoms of Zn, Vzz lies along 4 different directions."]}, "run_times": {"this_property": ["r²SCAN single point with electric field gradients, 2 runs (6 atoms): 13 s (13×13×13 k-mesh) and 20 s (17×17×17 k-mesh) on 4 vCPUs (Intel Xeon)."]}}